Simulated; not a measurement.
{"formula": "Sr2RhAl3", "space_group": "P6_3/mmc", "property": "electric field gradients and quadrupole couplings", "method": {"name": "r²SCAN", "program": "dft", "known_error": "In our tests on 74 crystals, 83 quadrupole couplings of various elements lay typically 10% from the measured ones, and within 25% four times in five, though small ones can be far off."}, "notes": ["The gradients are for atoms at rest. Vzz is the tensor's principal value of largest size. A coupling is the size of eQVzz/h, for the isotope's tabulated quadrupole moment Q (Stone, IAEA, INDC(NDS)-0833, 2021)."], "caution": "Some of these results are doubtful; see the notes after them.", "values": {"sites": {"Sr": {"Vzz_1e21_V_per_m2": 4.71, "asymmetry": 0.0, "isotope": "87Sr", "quadrupole_coupling_size_MHz": 34.7, "highest_NQR_line_MHz": 5.79}, "Rh": {"Vzz_1e21_V_per_m2": -3.36, "asymmetry": 0.0}, "Al": {"Vzz_1e21_V_per_m2": -2.14, "asymmetry": 0.17, "Vzz_axis": "along c", "isotope": "27Al", "quadrupole_coupling_size_MHz": 7.59, "highest_NQR_line_MHz": 2.26}}}, "structure": {"cell": {"a": 5.846, "c": 8.936}, "sites": [["Sr", "4f", "1/3", "2/3", 0.0524], ["Rh", "2a", 0, 0, 0], ["Al", "6h", 0.8477, 0.6954, 0.25]], "relaxed_in": "r²SCAN", "starting_structure": "a calculated one from the Alexandria database"}, "ground_state": {"method": "r²SCAN", "program": "dft", "energy_above_hull_meV_per_atom": 89, "magnetic_order": "none"}, "notes_on_the_results": {"notes": ["By Löwdin's projections, Al's p orbital along the axis of Vzz holds 0.83 electrons, and the two across it 0.69 each on average. These counts move charge from anions to cations, so they compare only between sites with like neighbours, and to about 0.03 electron. In our tests an imbalance of under 0.2 electron followed the gradient poorly.", "At Sr and Rh, a coarser mesh of k-points may change the gradient by up to a quarter, or by 0.04 × 10²¹ V/m² where it is small."]}, "run_times": {"this_property": ["r²SCAN single point with electric field gradients (12 atoms, 847 k-points): 6 s on 16 vCPUs (AMD EPYC).", "r²SCAN single point with electric field gradients (12 atoms, 486 k-points): 15 s on 4 vCPUs (AMD EPYC).", "r²SCAN single point (12 atoms, 486 k-points): 22 s on 4 vCPUs (AMD EPYC).", "Together these used 4.1 vCPU-minutes."]}}